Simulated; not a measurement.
{"formula": "MnAg4Au3", "space_group": "C2/m", "property": "altermagnetism and spin splitting", "method": {"name": "r²SCAN", "program": "dft", "known_error": "Its classing of a given order agreed with a second analysis for all 137 antiferromagnets in our tests, so it is as sure as the calculated order and structure."}, "notes": ["The values leave out spin–orbit coupling.", "The remaining notes are on the crystal's structure and ground state.", "r²SCAN can give a metal moments that are too large, or that the real one lacks, and can choose the wrong order."], "caution": "The crystal's structure or ground state is in some doubt; see the notes after the results.", "structure": {"cell": {"a": 19.766, "b": 2.906, "c": 4.945, "beta": 104.66}, "sites": [["Mn", "2a", 0, 0, 0], ["Ag", "4i", 0.1243, 0, 0.7866], ["Ag", "4i", 0.3772, 0, 0.7188], ["Au", "2d", 0, 0.5, 0.5], ["Au", "4i", 0.2497, 0, 0.2506]], "relaxed_in": "r²SCAN", "starting_structure": "a calculated one from the Alexandria database"}, "values": {"is_altermagnet": false, "largest_spin_moment_within_a_sphere_μB": 4.32}, "ground_state": {"method": "r²SCAN", "program": "dft", "energy_above_hull_meV_per_atom": 85, "magnetic_order": "antiferromagnetic"}, "notes_on_the_results": {"notes": ["In the calculated order, spins are opposed in all of the Mn–Mn pairs at 2.91 Å. The real crystal's pattern can be another.", "It isn't an altermagnet, since a translation takes one spin's atoms to the other's, which makes the two spins' bands the same at every k-point. None of the orders that were searched is one.", "The remaining notes are on the crystal's structure and ground state.", "In its magnetic order, a distortion strains the crystal by up to 0.2%, which is averaged out in the structure that is given."]}}